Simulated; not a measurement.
{"formula": "Ag3CuS2", "space_group": "I4_1/amd", "property": "relaxed structure and ground state", "method": {"name": "OFR2", "program": "VASP 6.6.1", "in_general": "The crystal is relaxed with density functional theory in VASP, a plane-wave PAW code, using OFR2, a meta-GGA functional that takes the density's Laplacian in place of the orbitals' kinetic energy, with spin. DFT starts from a learned potential's guess (PET-MAD or PET-OMat) where that lies near the starting structure, and from the starting structure too where the guess goes far. A few collinear magnetic orders are tried wherever a moment survives, and the relaxation keeps the starting symmetry unless such an order lowers it. All this is at 0 K, for perfectly ordered crystals, without zero-point energy, spin–orbit coupling, a Hubbard U or long-range dispersion forces. VASP gives the energies, forces and stresses, and our own optimiser moves the atoms and the cell, with the stress corrected for the finite cutoff. In our tests 14 of 17 magnets with up to four atoms gave a result, for 4 to 38 core-hours each, and most larger ones hadn't after three hours on 16 CPUs. Its stress missed its energy's slope by enough to move the volumes of elemental H, Mn and Fe by 4 to 5%, and its forces on Zr were noisy by up to 0.08 eV/Å. Two elements that it doesn't take here converged in it to energies that seem too low by over 0.1 eV per atom, and a compound could do the same.", "caveats": ["In our tests this functional took one or more elements, which it isn't run on, to energies that seem too low by over 0.1 eV per atom. A compound could do the same."]}, "structure": {"origin_choice": 2, "cell": {"a": 8.379, "c": 12.08}, "sites": [["Ag", "8c", 0, 0, 0], ["Ag", "16g", 0.315, 0.565, 0.875], ["Cu", "8e", 0, 0.25, 0.2274], ["S", "16h", 0, -0.0067, 0.2128]], "relaxed_in": "OFR2", "starting_structure": "a measured one from the Crystallography Open Database", "before_relaxation": {"space_group": "I4_1/amd", "origin_choice": 2, "cell": {"a": 8.671, "c": 11.757}, "sites": [["Ag", "8c", 0, 0, 0], ["Ag", "16g", 0.3119, 0.5619, 0.875], ["Cu", "8e", 0, 0.25, 0.2153], ["S", "16h", 0, 0.001, 0.2125]]}}, "values": {"volume_Å3_per_atom": 17.67, "density_g_per_cm3": 7.07, "formation_energy_eV_per_atom": -0.077, "band_gap_eV": 0.2, "least_direct_gap_eV": 0.2, "magnetic_order": "none"}, "measured": ["Measured at an unlisted temperature: a = 8.671 Å and c = 11.757 Å (Baker et al., Australian Journal of Chemistry, 1992; COD 9012598). The relaxed volume is 4.1% smaller. In the measured cell, the relaxed fractional coordinates put every atom within 0.15 Å of its measured place. One Ag atom's 2 nearest Cu in the measured crystal lie at a mean of 2.97 Å, and in the relaxed one the same atoms lie at a mean of 2.83 Å. Either the calculation or the measurement may be at fault, since published coordinates are often much less sure than the cell."], "notes_on_the_results": {"notes": ["Relaxed Ag₃CuS₂: space group I4_1/amd, 24 atoms in the primitive cell, 17.67 Å³ per atom, 7.07 g/cm³", "Neighbours: Ag1 has 6 S (2 at 2.57 and 4 at 2.96 Å, the nearest two 180° apart) and 4 Ag at 3.09 Å [AgS₆ octahedron, uneven bonds, angles 80 to 100°]. Ag2 has 4 S (2 at 2.57 and 2 at 2.91 Å), 4 Cu (2 at 2.83 and 2 at 3.30 Å) and 6 Ag (2 at 3.09, 2 at 3.10 and 2 at 3.21 Å). Cu has 2 S at 2.16 Å (171° apart) and 8 Ag (4 at 2.83 and 4 at 3.30 Å). S has 1 Cu at 2.16 Å and 7 Ag (3 at 2.57, 2 at 2.91 and 2 at 2.96 Å). The shortest Cu–Cu distance is 3.57 Å.", "Formation energy: −0.077 eV per atom, from fcc Ag (space group Fm-3m), fcc Cu (space group Fm-3m) and orthorhombic S₈ (space group Fddd).", "Magnetism: no moments survive from a start with parallel spins.", "Band gap (OFR2): 0.20 eV, direct, at Γ."]}, "run_times": {"this_calculation": ["VASP, OFR2 single point (24 atoms, 16 k-points, spin-polarised, light settings): 11 min on 4 vCPUs (AMD EPYC).", "VASP, OFR2 single point, 2 runs (24 atoms): 5.4 min (4×4×4 k-mesh) and 7.7 min (75 k-points) on 16 vCPUs.", "The learned potential PET-OMat, finite-difference Hessian to precondition DFT's relaxation (24 atoms): 11 s on 4 vCPUs (AMD EPYC).", "VASP, OFR2 relaxation (24 atoms, 3×3×3 k-mesh, 5 steps): 15 min on 16 vCPUs (AMD EPYC).", "VASP, OFR2 single point with band energies (24 atoms, 75 k-points, bands at 68 k-points): 28 min on 16 vCPUs (AMD EPYC).", "Together these used 16 vCPU-hours."]}}